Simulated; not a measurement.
{"formula": "C8H16CuN4O2", "space_group": "P-1", "property": "orbital make-up of the electronic states", "method": {"name": "r²SCAN+rVV10, with Löwdin's projections of the states", "program": "our DFT code", "known_error": "In our tests on 61 crystals, our DFT code and VASP agreed within 0.05 eV on a centre and 1 point on a share nine times in ten, but another choice of orbitals often changes a share by 10 to 60% of itself, and typically moves a centre by 0.1 eV, or by 0.3 for an early metal's d and 0.7 for a metal's p."}, "notes": ["Our DFT code projects the states on free atoms' orbitals, made orthogonal by Löwdin's method, and our own script averages over energy, so counts and shares are approximate.", "A shell's centre is the mean energy of the middle 80% of its filled states, over all its element's atoms, and its marks are the means around their 10% and 90% points. Its count includes its share of the bonds, so a formally empty shell has one too.", "What a shell has below the lowest energy that is counted, as in the 2s bands of N, O and F, is left out, so its count can be short.", "Energies are from the valence-band top, and states are counted down to −12 eV. A shell may have gaps between its marks, so its centre is a mean and needn't be a level. Weight in a distant band can pull a mark far out, and the centre too.", "The shares of the highest filled and the lowest empty state are means over any states that are degenerate with them. Those within 0.3 eV can differ, since a flatter band nearby can outweigh that state.", "The rest of the states lies in shells that aren't named, such as most elements' outer s, or in no orbital, as between the atoms. Most metals' empty p shells aren't projected on, so their neighbours' counts and shares take in part of that weight.", "The remaining notes are on the crystal's structure and ground state.", "Without a U, the gap in r²SCAN+rVV10 of a compound with moments on an open d shell can be several times too narrow.", "r²SCAN+rVV10 can choose the wrong magnetic order, or give one to a crystal that really has none."], "caution": "The crystal's structure or ground state is in some doubt; see the notes after the results.", "structure": {"cell": {"a": 7.397, "b": 8.599, "c": 9.155, "alpha": 77.79, "beta": 70.12, "gamma": 78.21}, "sites": [["N", "2i", 0.1348, 0.4425, 0.1333], ["N", "2i", 0.1359, 0.1792, 0.6504], ["N", "2i", 0.2263, 0.4883, 0.6296], ["N", "2i", 0.2477, 0.7231, 0.1755], ["H", "2i", 0.0177, 0.0117, 0.8434], ["H", "2i", 0.028, 0.2702, 0.4566], ["H", "2i", 0.0451, 0.9563, 0.6625], ["H", "2i", 0.1946, 0.8683, 0.9735], ["H", "2i", 0.2261, 0.1092, 0.4256], ["H", "2i", 0.2236, 0.8208, 0.3733], ["H", "2i", 0.2653, 0.3056, 0.4287], ["H", "2i", 0.3055, 0.9496, 0.1937], ["H", "2i", 0.3132, 0.6719, 0.9475], ["H", "2i", 0.3095, 0.1001, 0.7992], ["H", "2i", 0.3655, 0.566, 0.3412], ["H", "2i", 0.3844, 0.0031, 0.6297], ["H", "2i", 0.4242, 0.2054, 0.6111], ["H", "2i", 0.445, 0.8172, 0.9624], ["H", "2i", 0.4348, 0.5055, 0.1536], ["H", "2i", 0.5387, 0.6641, 0.1789], ["Cu", "2i", 0.0028, 0.382, 0.7513], ["C", "2i", 0.0027, 0.0584, 0.7272], ["C", "2i", 0.1226, 0.3427, 0.0665], ["C", "2i", 0.1644, 0.2183, 0.48], ["C", "2i", 0.2036, 0.8635, 0.2579], ["C", "2i", 0.2767, 0.608, 0.6398], ["C", "2i", 0.3037, 0.7737, 0.004], ["C", "2i", 0.3266, 0.1175, 0.6744], ["C", "2i", 0.4073, 0.6075, 0.2148], ["O", "2i", 0.1204, 0.24, 0.996], ["O", "2i", 0.3324, 0.7279, 0.6432]], "relaxed_in": "r²SCAN+rVV10", "starting_structure": "a measured one from the Crystallography Open Database"}, "values": {"filled_shells": {"N 2p": {"electrons_per_atom": 3.5, "centre_eV": -4.15, "lower_mark_eV": -7.8, "upper_mark_eV": -1.0}, "H 1s": {"electrons_per_atom": 0.7, "centre_eV": -5.65, "lower_mark_eV": -9.7, "upper_mark_eV": -3.4}, "Cu 3d": {"electrons_per_atom": 9.3, "centre_eV": -2.27, "lower_mark_eV": -4.5, "upper_mark_eV": -1.0}, "C 2p": {"electrons_per_atom": 2.8, "centre_eV": -5.66, "lower_mark_eV": -8.4, "upper_mark_eV": -3.7}, "O 2p": {"electrons_per_atom": 4.6, "centre_eV": -4.8, "lower_mark_eV": -7.6, "upper_mark_eV": -1.1}}, "shares_within_0.3_eV_of_the_valence_band_top_percent": {"N 2p": 42, "Cu 3d": 28, "O 2p": 9, "H 1s": 7, "C 2p": 6, "the rest": 9}, "shares_within_0.3_eV_of_the_conduction_band_bottom_percent": {"Cu 3d": 53, "N 2p": 24, "C 2p": 5, "O 2p": 4, "H 1s": 4, "the rest": 10}, "shares_of_the_highest_filled_state_percent": {"N 2p": 42, "Cu 3d": 27, "O 2p": 9, "H 1s": 7, "C 2p": 7, "the rest": 9}, "shares_of_the_lowest_empty_state_percent": {"Cu 3d": 53, "N 2p": 24, "C 2p": 5, "H 1s": 4, "O 2p": 4, "the rest": 10}}, "ground_state": {"method": "r²SCAN+rVV10", "program": "our DFT code", "energy_above_hull_meV_per_atom": 179, "magnetic_order": "antiferromagnetic", "kind_of_order_is_decided_in_this_method": false}, "notes_on_the_results": {"notes": ["The remaining notes are on the crystal's structure and ground state.", "Its volume ends 10% smaller than in the measured structure from which it began. The calculation leaves out thermal and zero-point expansion.", "The magnetic order is undecided, since the lowest states are too close to rank with confidence.", "The gap depends on the order: in r²SCAN+rVV10 and on the same k-points, another state, with a net moment of 1.0 μB per formula unit, has a gap that is 0.09 eV narrower."]}, "run_times": {"this_property": ["Our DFT code, r²SCAN+rVV10 single point with density of states (62 atoms, 36 k-points, 392-point k-mesh for the density of states, spin-polarised): 19 min on 16 vCPUs (Intel Xeon)."]}}